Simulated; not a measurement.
{"formula": "LiHgPO4", "space_group": "P-42_1m", "property": "band gap under pressure", "method": {"name": "r²SCAN, from cells of slightly less and more volume with the shape and atoms relaxed, at 0 K", "program": "dft", "known_error": "In our tests of r²SCAN on nine mostly stiff crystals without moments, the gap's dE/d ln V was on average 1.0 eV from the measured one and its dE/dP 7 meV per GPa, though a soft crystal's error per GPa can be many times that."}, "notes": ["The slopes leave out spin–orbit coupling, which can change them.", "The remaining notes are on the crystal's structure and ground state.", "The gap in r²SCAN is typically 20 to 30% too narrow, by our tests."], "values": {"gap_slope_with_pressure_meV_per_GPa": null, "gap_slope_with_log_volume_eV": -1.67, "least_direct_gap_slope_with_log_volume_eV": -3.54, "hydrostatic_bulk_modulus_GPa": null}, "structure": {"cell": {"a": 4.606, "c": 8.086}, "sites": [["Li", "2a", 0, 0, 0], ["Hg", "2c", 0, 0.5, 0.3363], ["P", "2c", 0, 0.5, 0.7621], ["O", "4e", 0.1836, 0.6836, 0.6396], ["O", "4e", 0.3072, 0.8072, 0.1287]], "relaxed_in": "r²SCAN", "starting_structure": "a measured one from the Crystallography Open Database"}, "ground_state": {"method": "r²SCAN", "program": "dft", "energy_above_hull_meV_per_atom": 0, "band_gap_eV": 2.5, "band_gap_with_spin_orbit_eV": 2.46, "magnetic_order": "none"}, "notes_on_the_results": {"notes": ["With 2% less and more volume (steps of 0.02 in ln V), and the shape and atoms relaxed, the pressure changes by +1.65 and −1.51 GPa, which is a bulk modulus of 78.9 GPa. Each 1% of volume changes a by 0.12% and c by 0.76%. Since layers, chains and molecules are too easily squeezed without dispersion forces, that modulus can't be trusted, and nor can a slope per GPa, so neither counts as a result.", "The r²SCAN gap changes by +30 meV when squeezed and by −36 meV when stretched, so dE/d ln V is −1.67 eV and dE/dP is 21.2 meV per GPa.", "The least direct gap changes by +70 meV when squeezed and by −72 meV when stretched, so its dE/d ln V is −3.54 eV and its dE/dP is 44.9 meV per GPa."]}, "run_times": {"this_property": ["r²SCAN relaxation in a fixed cell, 5 runs (14 atoms, 216 k-points): from 7 s (1 step) to 17 s (7 steps) on 16 vCPUs (AMD EPYC), summing to 62 s.", "r²SCAN single point with band energies, 3 runs (14 atoms, 75 k-points): from 11 s (bands at 26 k-points) to 12 s (bands at 32 k-points) on 4 vCPUs (AMD EPYC), summing to 35 s.", "Together these used 19 vCPU-minutes."]}}